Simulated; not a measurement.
{"formula": "CsBi2", "space_group": "Fd-3m", "property": "relaxed structure and ground state", "method": {"name": "rVV10", "program": "VASP 6.6.1", "in_general": "The crystal is relaxed with density functional theory in VASP, a plane-wave PAW code, using rVV10, a nonlocal van der Waals functional, with spin. DFT starts from a learned potential's guess (PET-MAD or PET-OMat) where that lies near the starting structure, and from the starting structure too where the guess goes far. A few collinear magnetic orders are tried wherever a moment survives, and the relaxation keeps the starting symmetry unless such an order lowers it. All this is at 0 K, for perfectly ordered crystals, without zero-point energy, spin–orbit coupling or a Hubbard U. VASP gives the energies, forces and stresses, and our own optimiser moves the atoms and the cell, with the stress corrected for the finite cutoff."}, "structure": {"origin_choice": 2, "cell": {"a": 9.85}, "sites": [["Cs", "8a", 0.125, 0.125, 0.125], ["Bi", "16d", 0.5, 0.5, 0.5]], "relaxed_in": "rVV10", "starting_structure": "a calculated one from the Materials Project", "before_relaxation": {"space_group": "Fd-3m", "origin_choice": 2, "cell": {"a": 9.759}, "sites": [["Cs", "8a", 0.125, 0.125, 0.125], ["Bi", "16d", 0.5, 0.5, 0.5]]}}, "values": {"volume_Å3_per_atom": 39.82, "density_g_per_cm3": 7.66, "formation_energy_eV_per_atom": -0.375, "band_gap_eV": 0.0, "magnetic_order": "none"}, "notes_on_the_results": {"notes": ["Relaxed CsBi₂: space group Fd-3m, 6 atoms in the primitive cell, 39.82 Å³ per atom, 7.66 g/cm³", "Neighbours: Cs has 12 Bi at 4.08 Å and 4 Cs at 4.27 Å. Bi has 6 Bi at 3.48 Å and 6 Cs at 4.08 Å.", "Formation energy: −0.375 eV per atom, from bcc Cs (space group Im-3m) and rhombohedral Bi (space group R-3m).", "The final k-mesh (8×8×8) was chosen by PBEsol single points in another DFT code, our DFT code, as the coarsest of those tried that came within 3 meV per atom and 0.03 GPa of a run with 24,389 points. A metal's energy can swing from one mesh to the next, so the next finer ones needn't come as near.", "Magnetism: no moments survive from a start with parallel spins.", "Band gap (rVV10): none, so it is a metal. The density of states at the Fermi level, averaged over about 0.1 eV, is 0.48 per eV per atom. It comes from the bands on a denser k-mesh, of about 3,000 points, which leaves it uncertain by about 5%."]}, "run_times": {"this_calculation": ["The learned potential PET-OMat, finite-difference Hessian to precondition DFT's relaxation, 2 runs (6 atoms): 7 to 10 s each on 4 vCPUs (AMD EPYC).", "Our DFT code, PBEsol single point, 5 runs (6 atoms): from 7 s (8×8×8 k-mesh) to 1.9 min (29×29×29 k-mesh) on 4 vCPUs (Intel Xeon), summing to 2.8 min."]}}